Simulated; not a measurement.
{"fragment": "BH2OC(CH3)(CHC(CH3)(O))", "formula": "BC5H9O2", "face": "Rh(211)", "about": "Part of a network of reactions for the thermal atomic layer deposition of Rh on itself. The slab was cut from the crystal at rev-vdW-DF2's lattice (a = 3.811 Å), and is 8.4 Å thick, with its lowest 50% of atoms held. It has (111) terraces three atoms wide, between (100) steps. In rev-vdW-DF2's tests of this slab with Cl, CO and an adatom, a finer k-mesh than the energies' moved an energy of adsorption by up to 0.02 eV (1.3%), a wider cell (where the site was the same) by 0.006 eV (0.4%), and more held layers by 0.03 eV (1.7%), where the percentages are of those energies' mean size. The clean slab has no moment in rev-vdW-DF2, but r²SCAN+rVV10 has a magnetic state that is 2 meV an atom lower, which isn't used.", "method": "Plane-wave PAW DFT. rev-vdW-DF2 made the structures and vibrations, from starts that learned potentials proposed, and r²SCAN+rVV10, optB88-vdW and RPBE are single points on those structures. optB88-vdW is close kin to rev-vdW-DF2, so their agreement shows little, and RPBE has no dispersion, so it binds large fragments too weakly. A star marks what is adsorbed. Each fragment is alone in its cell on a clean face, where a film that grows is crowded and rough. Energies are electronic, with no zero-point energy unless they say so. The slab is Rh72, with its lowest 36 atoms held, in a cell of 1.07 nm² by 25 Å, with a dipole correction. Its k-mesh is 2×2 shifted for structures and 3×3 for energies, which are extrapolated from a Gaussian smearing of 0.2 eV. Each energy had a search for lower electronic states. rev-vdW-DF2's also tested for a magnet, and the other methods have spin only where it found one. Free molecules and solids were relaxed in rev-vdW-DF2 too, in cells and meshes of their own, and each method has one cutoff for them and the slab. Atoms count as bonded within 1.22 times the sum of their covalent radii plus 0.1 Å, and hollows of different stacking aren't told apart. Wavenumbers are with the slab held still, so by the reduced mass the stretch of a bond to one of its atoms is too low, by up to about half where that atom is much the lighter.", "search": "The learned potential PET-MAD relaxed 112 starts, which were made by docking it at random sites. It then tried 96 changes to the lowest. Another learned potential relaxed 144 more starts. DFT relaxed 5 of the proposed structures.", "known_errors": ["Against 9 binding energies of H, O and small molecules on Ru, Rh and Ir, derived from measurements, the mean absolute error was 0.33 eV (29% of the mean size) in rev-vdW-DF2, 0.49 (43%) in r²SCAN+rVV10, 0.33 (29%) in optB88-vdW and 0.29 (25%) in RPBE. In rev-vdW-DF2, all of them were too strong. RPBE's error is mostly that of NH₃ and two alkanes, which it binds too weakly or not at all. In rev-vdW-DF2, 7 differences between them of over 0.2 eV (0.61 on average) were 25% off, and 100% had the right sign. So rev-vdW-DF2 missed our pass mark (0.2 eV and 25%, with differences under 50% off and 85% right in sign). Trends between faces are barely tested. No measured case had a halogen, a precursor or a large ligand, or was on Mo or a compound.", "A random 75 early fragments were searched again, about three times as hard and from another seed. In rev-vdW-DF2 that found a state over 0.1 eV lower (3% of a mean formation energy) in 6 of them, by at most 0.8 eV. The larger ones among them had had about 50 to 65 starts on PET-MAD, where later ones have 112."], "first_starts_that_became_something_else_on_PET-MAD": {"BOC(CH3)(CHC(CH3)(O))* + 2 H*": 29, "BHOC(CH3)(CHC(CH3)(O))* + H*": 28, "cyclo[BC(CH3)(CHC(CH3)(O))O]* + 2 H*": 7, "cyclo[BHOC(CH3)CHC(CH3)O]* + H*": 3, "others": 2}, "adsorption_energy_eV": {"reaction": "BH2OC(CH3)(CHC(CH3)(O))(g) → BH2OC(CH3)(CHC(CH3)(O))*", "rev-vdW-DF2": -2.59, "r²SCAN+rVV10": -3.22, "optB88-vdW": -2.43, "RPBE": -0.46, "range": "2.76 eV, 127% of their mean size (0.79 eV without RPBE)", "signs": "agree"}, "formation_energy_eV": {"reaction": "BH3(g) + 2 H2O(g) + 5 CH4(g) → BH2OC(CH3)(CHC(CH3)(O))* + 9 H2(g)", "rev-vdW-DF2": 0.97, "r²SCAN+rVV10": 1.04, "optB88-vdW": 1.04, "RPBE": 4.18, "range": "3.21 eV, 178% of their mean size (0.07 eV without RPBE)", "signs": "agree"}, "desorption": {"about": "Whole, by detailed balance with an ideal gas, assuming that every collision sticks with no barrier, on 15 sites a nm². It may react sooner. The adsorbate's atoms vibrate harmonically on a rigid slab, with imaginary modes and those under 50 cm⁻¹ raised to that, which understates the entropy of what is loosely bound.", "°C": [200, 300, 400], "rev-vdW-DF2_zero_point_change_on_adsorbing_eV": -0.21, "free_energy_of_adsorption_at_10_Pa_eV": {"rev-vdW-DF2": [-1.29, -0.99, -0.69], "r²SCAN+rVV10": [-1.92, -1.62, -1.32], "optB88-vdW": [-1.14, -0.83, -0.54]}, "log10_rate_constant_per_s": {"rev-vdW-DF2": [-9.9, -4.8, -1.4], "r²SCAN+rVV10": [-16.6, -10.4, -6.1], "optB88-vdW": [-8.2, -3.5, -0.2], "range": [8.4, 6.9, 5.9]}, "unbound_at_this_structure_or_too_weakly_bound_for_a_rate_in": ["RPBE"]}, "in_rev-vdW-DF2": {"bonded": "B to 2 Rh; H to 1 Rh (×2); C to 1 Rh (×3); O to 2 Rh", "bonds_to_the_slab_Å": {"B1–Rh(s)": [2.1, 2.11], "H2–Rh(s)": [1.68], "H3–Rh(s)": [1.65], "C5–Rh(s)": [2.13], "C10–Rh(s)": [2.19], "C12–Rh(s)": [2.23], "O17–Rh(s)": [2.14, 2.23]}, "own_bonds_Å": {"B1–H2": 1.45, "B1–H3": 1.52, "B1–O4": 1.36, "O4–C5": 1.42, "C5–C6": 1.52, "C5–C10": 1.49, "C10–C12": 1.44, "C12–C13": 1.51, "C12–O17": 1.36}, "bader_charge_e": -0.44, "bader_charges_e": {"B1": 1.24, "O4": -1.32, "C5": 0.41, "C6": 0.03, "C10": -0.09, "C12": 0.52, "C13": 0.02, "O17": -0.99}, "work_function_eV": {"clean": 5.15, "with_it": 4.71}, "d_band_centre_of_the_bonded_atoms_when_clean_eV": -1.69, "largest_move_of_a_slab_atom_Å": 0.17, "wavenumbers_cm-1": "106 112 149 173 184 188 191 218 233 245 273 308 355 374 421 450 475 533 560 578 619 701 767 817 855 904 972 987 998 1002 1054 1135 1187 1190 1263 1340 1346 1384 1408 1411 1419 1424 1678 1768 2907 2914 2977 2979 3016 3022 3023", "poses_and_their_eV_above_it_on_the_structures_mesh": [["B to 2 Rh; H to 1 Rh (×2); C to 1 Rh (×3); O to 2 Rh", 0.0], ["B to 3 Rh; H to 1 Rh; H to 2 Rh; O to 1 Rh (×2); C to 1 Rh (×3)", 0.14], ["B to 3 Rh; H to 1 Rh (×2); C to 1 Rh (×3); O to 1 Rh", 0.17], ["B to 3 Rh; H to 1 Rh (×2); C to 1 Rh (×3); O to 2 Rh", 0.35]], "structure_Å": "B1 0.00 0.00 1.10; H2 -1.34 0.03 1.67; H3 0.59 -1.30 1.63; O4 0.64 1.08 1.64; C5 1.91 1.67 1.41; C6 2.05 2.77 2.45; H7 1.24 3.51 2.32; H8 1.94 2.33 3.46; H9 3.02 3.27 2.39; C10 3.00 0.66 1.35; H11 2.65 -0.37 1.52; C12 4.40 0.82 1.63; C13 5.10 -0.28 2.38; H14 4.95 -0.13 3.46; H15 6.19 -0.27 2.19; H16 4.70 -1.27 2.11; O17 5.05 2.02 1.65; Rh(s) -1.82 -0.12 0.07; Rh(s) 0.32 -1.81 0.08; Rh(s) 1.99 2.40 -0.59; Rh(s) 4.04 0.63 -0.57; Rh(s) 4.45 3.27 0.02; Rh(s) 6.51 1.55 0.03"}, "doubts": ["Some of these results are doubtful; see the notes after them."], "notes_on_the_results": {"doubts": ["In DFT 1 of its 5 starts didn't stay whole, and the lowest of those became BHOC(CH3)(CHC(CH3)(O))* + H*, so this minimum may be a high and short-lived one, whose energy is no guide to how strongly the face binds it."]}, "run_times": ["a search for a fragment's poses with the learned potential PET-MAD (89 atoms): 1,033 s on 16 vCPUs (AMD EPYC).", "relaxations with a learned potential, and not DFT (89 atoms): 40 s on one shared H100.", "rev-vdW-DF2 relaxation of a slab, 6 runs (72 to 89 atoms): 34 to 807 s each on 16 vCPUs (AMD EPYC, Intel Xeon).", "rev-vdW-DF2 single point on a slab, with a search for lower electronic states, 3 runs (72 to 89 atoms): 25 to 1,080 s each on 16 vCPUs (AMD EPYC, Intel Xeon).", "r²SCAN+rVV10 single point on a slab, with a search for lower electronic states, 2 runs (72 to 89 atoms): 122 to 182 s each on 16 vCPUs (AMD EPYC).", "optB88-vdW single point on a slab, with a search for lower electronic states, 2 runs (72 to 89 atoms): 38 to 111 s each on 16 vCPUs (AMD EPYC).", "RPBE single point on a slab, with a search for lower electronic states, 2 runs (72 to 89 atoms): 29 to 190 s each on 16 vCPUs (AMD EPYC, Intel Xeon).", "rev-vdW-DF2 force constants of an adsorbate by finite differences in the DFT code, 3 runs (89 atoms): 633 to 1,821 s each on 16 vCPUs (AMD EPYC, Intel Xeon)."]}